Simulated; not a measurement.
{"formula": "InMo3Se3", "space_group": "P6_3/m", "property": "shifts of the vibrations at Γ with pressure", "method": {"name": "harmonic modes at Γ, from force constants by perturbation theory in r²SCAN, in cells with 2% less and more volume, with the shape and atoms relaxed", "program": "The DFT code, with our own scripts for the modes and their slopes", "known_error": "In our only test on a metal, Sb, the slope was nearly twice the measured one, while in 14 insulators without moments, half of 62 measured slopes, all under 10 cm⁻¹ per GPa, were met within 0.4."}, "notes": ["A Grüneisen parameter is −d ln ν/d ln V, and a slope is that times the frequency over the bulk modulus, both at zero pressure and 0 K.", "Under 50 cm⁻¹ neither a Grüneisen parameter nor a slope counts as a value, since a small error in the forces can change them much.", "In our tests, two codes' Grüneisen parameters differed by up to 0.15 for lines above 170 cm⁻¹, and mostly by up to 0.4 for those from 90 to 150, and none under 90 was compared. For a line near 90 cm⁻¹ that pressure softens fast, they were −5.9 and −4.4.", "In our tests on 20 non-magnetic metals in r²SCAN, 1.5 times the k-points along each axis changed the highest line's Grüneisen parameter by 3% or less in 18, and by 10 and 14% in the other two.", "The k-points can move a metal's low modes far: in our tests a denser mesh raised one by half in one metal, and made a large imaginary one real in another."], "caution": "Some of these results are doubtful; see the notes after them.", "values": {"highest_mode_slope_cm-1_per_GPa": 1.9, "highest_mode_gruneisen_parameter": 0.2, "least_gruneisen_parameter_of_modes_from_50_cm-1": 0.02, "modes": [{"frequency_cm-1": 24, "symmetry": "Bg", "allowed_in": "neither Raman nor infrared", "gruneisen_parameter": null, "slope_cm-1_per_GPa": null, "kinetic_energy_and_motion": "In 100%"}, {"frequency_cm-1": 27, "symmetry": "Au", "allowed_in": "infrared", "gruneisen_parameter": null, "slope_cm-1_per_GPa": null, "kinetic_energy_and_motion": "In 82%"}, {"frequency_cm-1": 38, "symmetry": "E1u", "allowed_in": "infrared", "gruneisen_parameter": null, "slope_cm-1_per_GPa": null, "kinetic_energy_and_motion": "In 82%"}, {"frequency_cm-1": 39, "symmetry": "Ag", "allowed_in": "Raman", "gruneisen_parameter": null, "slope_cm-1_per_GPa": null, "kinetic_energy_and_motion": "Se 76%, Mo 24%"}, {"frequency_cm-1": 40, "symmetry": "E2g", "allowed_in": "Raman", "gruneisen_parameter": null, "slope_cm-1_per_GPa": null, "kinetic_energy_and_motion": "In 100%"}, {"frequency_cm-1": 111, "symmetry": "E1g", "allowed_in": "Raman", "gruneisen_parameter": 0.7, "slope_cm-1_per_GPa": 2.7, "kinetic_energy_and_motion": "Se 87%"}, {"frequency_cm-1": 115, "symmetry": "Bu", "allowed_in": "neither Raman nor infrared", "gruneisen_parameter": 0.2, "slope_cm-1_per_GPa": 0.9, "kinetic_energy_and_motion": "Se 96%"}, {"frequency_cm-1": 121, "symmetry": "E2g", "allowed_in": "Raman", "gruneisen_parameter": 0.6, "slope_cm-1_per_GPa": 2.4, "kinetic_energy_and_motion": "Se 98%"}, {"frequency_cm-1": 123, "symmetry": "Bg", "allowed_in": "neither Raman nor infrared", "gruneisen_parameter": 0.6, "slope_cm-1_per_GPa": 2.4, "kinetic_energy_and_motion": "Se 70%, Mo 29%"}, {"frequency_cm-1": 127, "symmetry": "E1u", "allowed_in": "infrared", "gruneisen_parameter": 0.4, "slope_cm-1_per_GPa": 1.8, "kinetic_energy_and_motion": "Se 87%"}, {"frequency_cm-1": 130, "symmetry": "E2u", "allowed_in": "neither Raman nor infrared", "gruneisen_parameter": 0.5, "slope_cm-1_per_GPa": 2.2, "kinetic_energy_and_motion": "Se 98%"}, {"frequency_cm-1": 163, "symmetry": "E2g", "allowed_in": "Raman", "gruneisen_parameter": 0.5, "slope_cm-1_per_GPa": 2.9, "kinetic_energy_and_motion": "Se 84%, Mo 16%"}, {"frequency_cm-1": 166, "symmetry": "Au", "allowed_in": "infrared", "gruneisen_parameter": 0.3, "slope_cm-1_per_GPa": 1.9, "kinetic_energy_and_motion": "Se 56%, Mo 44%; stretches Mo–Se"}, {"frequency_cm-1": 171, "symmetry": "Bg", "allowed_in": "neither Raman nor infrared", "gruneisen_parameter": 0.94, "slope_cm-1_per_GPa": 5.4, "kinetic_energy_and_motion": "Mo 71%, Se 29%; stretches Mo–Se"}, {"frequency_cm-1": 185, "symmetry": "Bu", "allowed_in": "neither Raman nor infrared", "gruneisen_parameter": 0.43, "slope_cm-1_per_GPa": 2.7, "kinetic_energy_and_motion": "Se 99%; stretches Mo–Se"}, {"frequency_cm-1": 198, "symmetry": "Ag", "allowed_in": "Raman", "gruneisen_parameter": 0.32, "slope_cm-1_per_GPa": 2.1, "kinetic_energy_and_motion": "Se 53%, Mo 47%; stretches Mo–Se"}, {"frequency_cm-1": 201, "symmetry": "E1u", "allowed_in": "infrared", "gruneisen_parameter": 0.11, "slope_cm-1_per_GPa": 0.8, "kinetic_energy_and_motion": "Mo 54%, Se 46%; stretches Mo–Se"}, {"frequency_cm-1": 203, "symmetry": "Ag", "allowed_in": "Raman", "gruneisen_parameter": 0.4, "slope_cm-1_per_GPa": 2.7, "kinetic_energy_and_motion": "Se 70%, Mo 30%; stretches Mo–Se"}, {"frequency_cm-1": 213, "symmetry": "E2g", "allowed_in": "Raman", "gruneisen_parameter": 0.04, "slope_cm-1_per_GPa": 0.3, "kinetic_energy_and_motion": "Mo 95%"}, {"frequency_cm-1": 215, "symmetry": "E1g", "allowed_in": "Raman", "gruneisen_parameter": 0.19, "slope_cm-1_per_GPa": 1.4, "kinetic_energy_and_motion": "Mo 87%; stretches Mo–Se"}, {"frequency_cm-1": 258, "symmetry": "E2u", "allowed_in": "neither Raman nor infrared", "gruneisen_parameter": 0.24, "slope_cm-1_per_GPa": 2.1, "kinetic_energy_and_motion": "Mo 98%; stretches Mo–Se"}, {"frequency_cm-1": 260, "symmetry": "E1u", "allowed_in": "infrared", "gruneisen_parameter": 0.24, "slope_cm-1_per_GPa": 2.1, "kinetic_energy_and_motion": "Mo 80%, Se 20%; stretches Mo–Se"}, {"frequency_cm-1": 279, "symmetry": "Bu", "allowed_in": "neither Raman nor infrared", "gruneisen_parameter": 0.19, "slope_cm-1_per_GPa": 1.7, "kinetic_energy_and_motion": "Mo 96%; stretches Mo–Se"}, {"frequency_cm-1": 284, "symmetry": "Bu", "allowed_in": "neither Raman nor infrared", "gruneisen_parameter": 0.02, "slope_cm-1_per_GPa": 0.2, "kinetic_energy_and_motion": "Mo 99%"}, {"frequency_cm-1": 289, "symmetry": "Ag", "allowed_in": "Raman", "gruneisen_parameter": 0.02, "slope_cm-1_per_GPa": 0.1, "kinetic_energy_and_motion": "Mo 99%"}, {"frequency_cm-1": 296, "symmetry": "E2g", "allowed_in": "Raman", "gruneisen_parameter": 0.2, "slope_cm-1_per_GPa": 1.9, "kinetic_energy_and_motion": "Mo 87%; stretches Mo–Se"}], "bulk_modulus_GPa": 30, "percent_change_of_axes_for_1_percent_of_volume": {"a": 0.48, "c": 0.04}}, "structure": {"cell": {"a": 9.049, "c": 4.494}, "sites": [["In", "2c", "1/3", "2/3", 0.25], ["Mo", "6h", 0.0324, 0.182, 0.25], ["Se", "6h", 0.3642, 0.2972, 0.25]], "relaxed_in": "r²SCAN", "starting_structure": "a calculated one from the Materials Project"}, "ground_state": {"method": "r²SCAN", "program": "dft", "energy_above_hull_meV_per_atom": 0, "magnetic_order": "none"}, "notes_on_the_results": {"notes": ["If it's really a metal, free electrons largely hide the infrared lines.", "A separate calculation of its harmonic spectrum, by frozen waves, found no imaginary mode at its own wavevectors.", "The remaining notes are on the crystal's structure and ground state.", "The ground state's bands, in r²SCAN, touch or overlap only slightly, and that functional can close a real gap."]}, "run_times": {"this_property": ["r²SCAN relaxation in a fixed cell, 5 runs (14 atoms, 144 k-points): from 6 s (1 step) to 17 s (4 steps) on 16 vCPUs (AMD EPYC), summing to 50 s.", "r²SCAN DFPT Γ-point phonons with their ground state, 3 runs (14 atoms, 396 k-points): 38 to 49 min each on 16 vCPUs (AMD EPYC), summing to 2.1 h.", "Together these used 34 vCPU-hours."]}}